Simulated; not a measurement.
{"formula": "La2Ru3B5", "space_group": "C2", "property": "optical response and colour of a metal", "method": {"name": "r²SCAN", "program": "dft", "known_error": "In our tests on 21 metals, its reflectance near 633 nm missed the measured one by 4 percentage points in the median, but by 19 to 28 in copper, TiN and AuAl₂, and in an earlier test by 38 in VN."}, "notes": ["The spectrum is that of independent particles, without local fields or spin–orbit coupling. The free electrons' damping isn't calculated, but taken as 0.1 eV. The transitions between bands are smeared by 0.1 eV, and their lifetimes, which would smooth peaks and dips, are left out.", "A reflectance is a flat surface's at normal incidence, and the colour is that of its mirror reflection in daylight. They and ε are means over polarisations. The film is free-standing and has that mean ε, and the sunlight is AM1.5G. The sphere is far smaller than the wavelength, and a value for a range is a mean over photon energy. The dip is the lowest clear local minimum from 390 to 750 nm, and its place is only rough.", "r²SCAN misplaces the f levels of La, so the transitions from or to them are unreliable.", "The lowest plasmon is taken as the first energy at which ε₁ rises through zero with an ε₂ under 2, or under 5 if that zero is sharp. The strongest peak of energy loss can lie far higher. Over 8 eV ε₁ often grazes zero, so the plasmon can be many eV wide, and another zero could have counted. Its energy hasn't been tested against measurement."], "structure": {"cell": {"a": 10.798, "b": 4.078, "c": 8.128, "beta": 126.13}, "sites": [["La", "4c", 0.1737, 0, 0.7629], ["Ru", "2a", 0, 0.2079, 0], ["Ru", "4c", 0.1316, 0.4874, 0.4072], ["B", "2b", 0, 0.4901, 0.5], ["B", "4c", 0.0215, 0.7201, 0.1184], ["B", "4c", 0.1407, 0.9986, 0.3152]], "relaxed_in": "r²SCAN", "starting_structure": "a calculated one from the Alexandria database"}, "values": {"unscreened_plasma_energy_of_free_electrons_eV": 1.97, "least_unscreened_plasma_energy_over_polarisations_eV": 1.24, "polarisation_of_plasmon_and_onset": "in the direction in which the crystal conducts best", "lowest_plasmon_eV": 13.99, "interband_onset_eV": null, "reflectance_percent": {"450 nm": 44, "550 nm": 46, "633 nm": 46, "650 nm": 47}, "permittivity_at_633_nm": {"ε1": 7.2, "ε2": 17}, "dip_in_reflectance": {"wavelength_nm": 410, "reflectance_percent": 44}, "interband_ε2": {"0.5 eV": 31, "0.75 eV": 25, "1 eV": 25, "1.25 eV": 22, "1.5 eV": 22, "2 eV": 17, "3 eV": 15, "5 eV": 9.0}, "colour_CIELAB": {"L*": 74, "a*": 0, "b*": 2, "C*": 2}, "sunlight_absorbed_by_an_opaque_piece_percent": 51, "daylight_through_a_10_nm_film_percent": 27, "width_of_hyperbolic_range_eV": 0.0, "absorption_of_a_small_sphere_in_water_um2_per_um3": {"400 to 700 nm": 12, "700 to 1350 nm": 4.4}, "mean_interband_ε2_from_800_to_2500_nm": 24}, "ground_state": {"method": "r²SCAN", "program": "dft", "energy_above_hull_meV_per_atom": 42, "magnetic_order": "none"}, "notes_on_the_results": {"notes": ["The free electrons' plasma energy is 1.97 eV (2.6 along a, 1.8 along b and 1.2 perpendicular to the ab plane). The plasmon is given for light polarised in the direction in which the crystal conducts best. That polarisation's ε₁ first rises through zero at 0.42 eV, but with an ε₂ of 29 that is too damped to count as a plasmon. The lowest zero that is sharp, or has little loss, is the plasmon at 13.99 eV.", "For light polarised in the direction in which the crystal conducts best, the ε₂ of the transitions between bands is already over 1 at 0.3 eV, the lowest energy that is looked at, so no onset is given. A clear window, in which it stays under 1 just above the plasmon, is looked for only where the plasmon lies under 5 eV.", "At 633 nm, depending on the polarisation, the reflectance runs from 43 to 52%, a contrast of 10 points by the unrounded values.", "The absorption of a small sphere of it in water has no strong, clear peak between 0.5 and 5 eV, but rises to 51 μm² per μm³ by 5 eV. The sphere's plasmon needs ε₁ near −3.5 and a small ε₂.", "From 3.49 eV to 5.52 eV, ε₁ is negative for one polarisation and positive for another, and that is the widest of several such stretches. But to count as hyperbolic it has to be larger in size than ε₂ in both, and no such range is 0.05 eV wide. Within that stretch it comes nearest at 3.80 eV, where ε is −1.6 + 13i at 15° from c and 1.8 + 14i at 51° from a."]}, "run_times": {"this_property": ["r²SCAN single point with independent-particle optics (10 atoms, 450 k-points, 127 bands, k·p interpolation between the k-points): 55 s on 16 vCPUs (AMD EPYC)."]}}